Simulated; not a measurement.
{"formula": "PrCo2B2C", "space_group": "I4/mmm", "property": "optical response and colour of a metal", "method": {"name": "r²SCAN", "program": "our DFT code", "known_error": "In our tests on 21 metals, its reflectance near 633 nm missed the measured one by 4 percentage points in the median, but by 19 to 28 in copper, TiN and AuAl₂, and in an earlier test by 38 in VN."}, "notes": ["The spectrum is that of independent particles, without local fields or spin–orbit coupling. The free electrons' damping isn't calculated, but taken as 0.1 eV. The transitions between bands are smeared by 0.1 eV, and their lifetimes, which would smooth peaks and dips, are left out.", "A reflectance is a flat surface's at normal incidence, and the colour is that of its mirror reflection in daylight. They and ε are means over polarisations. The film is free-standing and has that mean ε, and the sunlight is AM1.5G. The sphere is far smaller than the wavelength, and a value for a range is a mean over photon energy.", "These are the figures of the magnetic order that is given, and can change much with that order. The plasma energy and colour can be far off if the moments are false. The 4f electrons of Pr are held in the core, so every transition from or to them is missing.", "The lowest plasmon is taken as the first energy at which ε₁ rises through zero with an ε₂ under 2, or under 5 if that zero is sharp. The strongest peak of energy loss can lie far higher. Over 8 eV ε₁ often grazes zero, so the plasmon can be many eV wide, and another zero could have counted. Its energy hasn't been tested against measurement.", "The remaining notes are on the crystal's structure and ground state.", "Pr is calculated as trivalent, with its 4f electrons held in the core, so their moment and levels are left out. Its PAW file is pslibrary's, regenerated with an added f projector that was set by agreement with VASP.", "r²SCAN puts the magnetic metals Cr, Fe and Co too low in energy beside many of their compounds, so one that has been made can seem unstable, most of all where that element is among its competing phases.", "r²SCAN can give a metal moments that are too large, or that the real one lacks, and can choose the wrong order."], "values": {"unscreened_plasma_energy_of_free_electrons_eV": 3.22, "least_unscreened_plasma_energy_over_polarisations_eV": 2.19, "polarisation_of_plasmon_and_onset": "across c", "lowest_plasmon_eV": 17.62, "interband_onset_eV": null, "reflectance_percent": {"450 nm": 53, "550 nm": 56, "633 nm": 56, "650 nm": 57}, "permittivity_at_633_nm": {"ε1": -1.4, "ε2": 24}, "interband_ε2": {"0.5 eV": 18, "0.75 eV": 33, "1 eV": 30, "1.25 eV": 31, "1.5 eV": 29, "2 eV": 23, "3 eV": 9.9, "5 eV": 5.6}, "plasmonic_quality_−ε1/ε2_at_633_nm": 0.06, "colour_CIELAB": {"L*": 80, "a*": -3, "b*": 3, "C*": 4}, "sunlight_absorbed_by_an_opaque_piece_percent": 44, "daylight_through_a_10_nm_film_percent": 20, "width_of_hyperbolic_range_eV": 0.06, "absorption_of_a_small_sphere_in_water_um2_per_um3": {"400 to 700 nm": 17, "700 to 1350 nm": 4.5}, "mean_interband_ε2_from_800_to_2500_nm": 30}, "structure": {"cell": {"a": 3.657, "c": 10.328}, "sites": [["Pr", "2a", 0, 0, 0], ["Co", "4d", 0, 0.5, 0.25], ["B", "4e", 0, 0, 0.3542], ["C", "2b", 0, 0, 0.5]], "relaxed_in": "r²SCAN", "starting_structure": "a calculated one from the Materials Project"}, "ground_state": {"method": "r²SCAN", "program": "our DFT code", "energy_above_hull_meV_per_atom": 86, "magnetic_order_without_4f_moments": "antiferromagnetic"}, "notes_on_the_results": {"notes": ["The free electrons' plasma energy is 3.22 eV (3.6 across c and 2.2 along c). The plasmon is given for light polarised across c, where the crystal conducts best. That polarisation's ε₁ first rises through zero at 0.60 eV, but with an ε₂ of 27 that is too damped to count as a plasmon. The lowest zero that is sharp, or has little loss, is the plasmon at 17.62 eV.", "Up to 8 eV, the mean ε₂ of the transitions between bands has a local peak of 33 at 0.8 eV. For light polarised across c, the ε₂ of the transitions between bands is already over 1 at 0.3 eV, the lowest energy that is looked at, so no onset is given. A clear window, in which it stays under 1 just above the plasmon, is looked for only where the plasmon lies under 5 eV.", "At 633 nm, by axis, ε is 0.58 + 19i across c and −5.5 + 33i along c. Depending on the polarisation, it reflects 53% across c and 64% along c, a contrast of 12 points by the unrounded values.", "Between 0.5 and 5 eV, a small sphere of it in water absorbs with its most prominent peak at 4.80 eV, where its cross-section for each volume is 64 μm² per μm³ and ε is −1.6 + 4.5i for the polarisation that absorbs most. The sphere's plasmon needs ε₁ near −3.5 and a small ε₂.", "From 0.39 eV to 0.45 eV the crystal is hyperbolic: ε₁ is negative for one polarisation and positive for another, and in both larger in size than ε₂. The loss matters least at 0.42 eV, where ε is −37 + 29i across c and 31 + 24i along c. Its lower end is set by the positive ε₁, and just beyond it ε is 22 + 24i along c. Its upper end is set by the negative ε₁, and just beyond it ε is −24 + 27i across c."]}, "run_times": {"this_property": ["Our DFT code, r²SCAN single point with independent-particle optics (12 atoms, 726 k-points, 76 empty bands, spin-polarised): 10 min on 16 vCPUs (AMD EPYC)."]}}